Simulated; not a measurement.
{"formula": "Zn2P2S6", "space_group": "C2/m", "property": "an insulator's gap by self-consistent GW, with excitons in the screening", "method": {"name": "QSGW with the vertex, starting from the crystal as relaxed in r²SCAN+rVV10", "program": "VASP 6.6.1; our DFT code", "as_run": ["QSGW with the vertex, by VASP on top of our DFT code's G₀W₀, on the structure that r²SCAN+rVV10 relaxed in our DFT code, without spin–orbit coupling or phonons. Starting from HSE06, the levels and orbitals are iterated in both G and the screening, first plainly and then with the attraction between electrons and holes in the screening."], "by_quantity": ["band gap, least direct gap: QSGW with the vertex"], "in_general": "Quasiparticle self-consistent GW, with a vertex that adds the attraction between electrons and holes to its screening, and so removes most of plain QSGW's excess. A like method missed measured gaps by 0.3 eV on average over 101 crystals (Großmann and colleagues, 2025). Spin–orbit coupling and phonons, which both narrow gaps, are left out. Our DFT code calculates the first step and VASP the further cycles. Our own scripts extrapolate the first step in plane waves and k-points, add the cycles' change, corrected for their coarse mesh, and interpolate onto denser bands.", "caveats": ["The vertex's step is from 8 k-points, with 35 filled bands and 35 empty ones. The numerical error is about ±0.22 eV, its largest part from the vertex's bands and cycles."]}, "notes": ["QSGW with the vertex, by VASP on top of our DFT code's G₀W₀, on the structure that r²SCAN+rVV10 relaxed in our DFT code, without spin–orbit coupling or phonons. Starting from HSE06, the levels and orbitals are iterated in both G and the screening, first plainly and then with the attraction between electrons and holes in the screening.", "The attraction between electrons and holes makes the electrons screen more strongly, and that is what narrows the gap."], "values": {"band_gap_by_QSGW_with_the_vertex_in_eV": 3.66, "least_direct_gap_by_QSGW_with_the_vertex_in_eV": 4.09}, "structure": {"cell": {"a": 5.946, "b": 10.297, "c": 6.758, "beta": 106.93}, "sites": [["Zn", "4g", 0, 0.1674, 0], ["P", "4i", 0.4434, 0, 0.8303], ["S", "4i", 0.2505, 0, 0.2462], ["S", "8j", 0.2474, 0.3345, 0.2474]], "relaxed_in": "r²SCAN+rVV10", "starting_structure": "a calculated one from the Materials Project"}, "notes_on_the_results": {"notes": ["Band gap by QSGW with the vertex: 3.66 eV, indirect, from a point near k = (0.33, 1, −0.4) to Γ. The least direct gap is 4.09 eV, at a point near k = (0.27, 1, −0.32). Here k is in the reciprocal axes of the conventional cell.", "Between the two edge states HSE06 gives a gap of 3.18 eV, one step of GW from it gives 3.74, QSGW gives 3.98 and QSGW with the vertex gives 3.66."], "on_the_method": {"uncertainty_of_the_calculation": {"band gap": "0.22 eV"}}}, "run_times": {"this_calculation": ["Our DFT code, G₀W₀@HSE06 quasiparticle energies with their ground state (10 atoms, 18 k-points, 484 bands, 100 eV screening cutoff): 36 s on 4 vCPUs (AMD EPYC).", "Our DFT code, G₀W₀@HSE06 quasiparticle energies with their ground state (10 atoms, 3×3×3 k-mesh, 484 bands, 100 eV screening cutoff): 18 s on 16 vCPUs (AMD EPYC).", "Our DFT code, G₀W₀@r²SCAN quasiparticle energies with their ground state, 3 runs (10 atoms, 4 k-points): from 6 s (484 bands, 100 eV screening cutoff) to 31 s (995 bands, 165 eV screening cutoff) on 4 vCPUs (AMD EPYC), summing to 46 s.", "Our DFT code, G₀W₀@r²SCAN quasiparticle energies with their ground state (10 atoms, 4 k-points, 1,927 bands, 260 eV screening cutoff): 21 s on 16 vCPUs (AMD EPYC).", "Our DFT code, r²SCAN+rVV10 single point with band energies (10 atoms, 48 k-points, bands at 12 k-points): 6 s on 4 vCPUs (AMD EPYC)."]}}